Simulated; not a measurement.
{"formula": "Nd2Si2O7", "space_group": "P2_1/c", "property": "elastic stiffness", "method": {"name": "r²SCAN, from the stresses under strains of about 1% with the atoms relaxed, at 0 K", "program": "our DFT code", "known_error": "In our tests of r²SCAN on semiconductors and insulators without moments, the bulk modulus was typically 6% from the measured one (167 crystals), and the shear modulus 4%, mostly too high (57)."}, "notes": ["The constants are the independent ones, in Voigt's notation, with x along a and y in the plane of a and b.", "The first three moduli are a polycrystal's, as Hill's means of Reuss's and Voigt's bounds, and they give the sound speeds and the Debye temperature. The hydrostatic bulk modulus is a single crystal's, in the limit of zero pressure. The minimum conductivity is Cahill's estimate of what vibrations alone would carry in the same solid fully disordered, at high temperature, and isn't the crystal's.", "An elastically stable crystal can still have unstable vibrations.", "With 4f held in the core, any softening from those electrons' order or their response to a strain is left out. In our tests on 19 such crystals of trivalent lanthanides, eight of them elements, the bulk modulus was typically 4% from the measured one.", "The remaining notes are on the crystal's structure and ground state.", "The measured crystal that matches it was made under high pressure, and may be only metastable at normal pressure.", "Nd is calculated as trivalent, with its 4f electrons held in the core, so their moment and levels are left out. Its PAW file is pslibrary's, regenerated with an added f projector that was set by agreement with VASP.", "The gap in r²SCAN is usually too narrow, but the 4f levels that are left out, above all Pr's and Tb's, can really lie inside a wide gap, and make the real one narrower still."], "caution": "Some of these results are doubtful; see the notes after them.", "structure": {"cell": {"a": 6.681, "b": 6.738, "c": 12.8, "beta": 108.46}, "sites": [["Nd", "4e", 0.0306, 0.1061, 0.3606], ["Nd", "4e", 0.3613, 0.1854, 0.1576], ["Si", "4e", 0.2055, 0.5745, 0.393], ["Si", "4e", 0.3948, 0.6743, 0.0852], ["O", "4e", 0.0022, 0.7178, 0.3358], ["O", "4e", 0.1619, 0.1071, 0.9634], ["O", "4e", 0.2231, 0.007, 0.5494], ["O", "4e", 0.2892, 0.504, 0.2928], ["O", "4e", 0.3034, 0.6738, 0.657], ["O", "4e", 0.3811, 0.0828, 0.3438], ["O", "4e", 0.4011, 0.7139, 0.4711]], "relaxed_in": "r²SCAN", "starting_structure": "a measured one from the Crystallography Open Database"}, "values": {"bulk_modulus_GPa": 111, "shear_modulus_GPa": 51.5, "young_modulus_GPa": 134, "poisson_ratio": 0.3, "elastically_stable": true, "elastic_constants_GPa": {"C11": 250, "C12": 47.2, "C13": 57.8, "C22": 191, "C23": 70.0, "C33": 251, "C44": 52.8, "C55": 41.5, "C66": 31.0, "C15": 10.5, "C25": 15.9, "C35": 27.4, "C46": 18.5}, "density_g_per_cm3": 5.55, "hydrostatic_bulk_modulus_GPa": 107, "bulk_modulus_bounds_GPa": [107, 116], "shear_modulus_bounds_GPa": [43.5, 59.6], "universal_anisotropy_index": 1.9, "bulk_over_shear_modulus": 2.16, "young_moduli_along_x_y_z_GPa": [231, 166, 208], "linear_compressibilities_along_x_y_z_per_TPa": [2.81, 3.89, 2.68], "longitudinal_sound_speed_km_per_s": 5.69, "transverse_sound_speed_km_per_s": 3.05, "mean_sound_speed_km_per_s": 3.4, "debye_temperature_K": 437, "minimum_lattice_thermal_conductivity_W_per_m_K": 1.2}, "measured": ["Measured on Nd2Si2O7 (type A, P41): Young's modulus 153 GPa (ceramic, 300 K, nanoindentation).", "Measured: density 5.01 g/cm³ (type G (pseudo-orthorhombic, P21/n), powder, 293 K, pycnometer).", "Measured: density 5.04 g/cm³ (type G (pseudo-orthorhombic, P21/n), powder, X-ray density)."], "ground_state": {"method": "r²SCAN", "program": "our DFT code", "energy_above_hull_meV_per_atom": 0, "magnetic_order_without_4f_moments": "none"}, "notes_on_the_results": {"notes": ["The crystal is so anisotropic that its polycrystal's shear modulus, and what follows from that, is only a rough guide."]}, "run_times": {"this_property": ["Our DFT code, r²SCAN relaxation in a fixed cell for the elastic constants, 4 runs (44 atoms, 36 k-points, 5 steps): 82 s to 2.3 min each on 4 vCPUs, summing to 8.0 min.", "Our DFT code, r²SCAN relaxation in a fixed cell for the elastic constants, 3 runs (44 atoms, 36 k-points): from 4 s (3 steps) to 5 s (6 steps) on one H100 GPU, summing to 14 s.", "Our DFT code, r²SCAN relaxation in a fixed cell for the elastic constants, 2 runs (44 atoms, 36 k-points, 6 steps): 45 to 68 s each on 16 vCPUs.", "Together these used 62 vCPU-minutes and 14 s of an H100."]}}